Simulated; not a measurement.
{"series": "Wet etching by H₂SO₄, with 3 further water molecules: SiF₃ bound to N", "what_changes": "the group that leaves", "about": "These values are gathered from the members' own records, and the series may have further members that aren't given here. A pair of members is compared in the methods that have both. The methods disagree on it if two put it in opposite orders, each by more than any stated margin, and it's otherwise too close to tell if one is within that margin. Signs are counted likewise. A percentage is null where the mean size is within the margin. Agreement between methods doesn't show that they're right.", "quantities": [{"quantity": "the free-energy barrier at 25 °C, in kJ/mol, as the largest rise from the separate reactants, their complex or an intermediate", "methods_and_checks": ["Each cluster is a free molecule, whose name gives the bond that breaks after a dash, or as atoms 1 and 2 of its SMILES, and one step's rate isn't a film's etch rate. The functionals' values are def2-TZVPD single points by PySCF 2.15.1, in SMD water unless another continuum is named, on B3LYP-D4's structures, which a learned potential proposed, and with B3LYP-D4's vibrations. Any CCSD(T) is Psi4 1.11's DLPNO, with MP2's correction to the basis limit and ωB97M-V's solvation. The separate reactants are the cluster alone, and the etchant with its waters, each at 1 mol/L but for water, which is pure. Every method's barrier is along the path whose top is the lowest found by ωB97M-V, though it may start from a minimum beside that path, and every method's highest free energy is on that same path, which needn't be the lowest by the other methods. These calculations missed their check against measurements. ωB97M-V's barriers are 13 kJ/mol (17%) off on average for molecules in water, and order 49 of 53 clearly different pairs rightly, but its differences are about as far off as the measured ones are large. Against films' etch rates it's 27 kJ/mol (30%) off for Si, Ge and their compounds, and 44 (54%) too low for metals' oxides. It orders only 24 of 35 clear pairs of films rightly, and wrongly makes nitride faster than silica in dilute HF, and Ge slower than Si in H₂O₂.", "The etchant's parts start together, and the cost of bringing them together from a dilute bath is left out."], "members": [{"member": "SiF₃–NHSiH₃", "note": "Associative. Its zero leaves out the coming together of HSO₄⁻ and H₃O⁺ from a dilute bath, whose free energy is +21 kJ/mol by ωB97M-V at 1 mol/L, from three waters round each. Its record lists a doubt.", "PBE0-D3(BJ)": 49.9, "r²SCAN-D4": 50.3, "LC-ωPBE-D3(BJ)": 62.0, "ωB97M-V in C-PCM": 57.1}, {"member": "SiF₃–N(SiH₃)₂", "note": "Associative. Its zero leaves out the coming together of HSO₄⁻ and H₃O⁺ from a dilute bath, whose free energy is +21 kJ/mol by ωB97M-V at 1 mol/L, from three waters round each.", "ωB97M-V": 51.4, "PBE0-D3(BJ)": 53.7, "r²SCAN-D4": 51.0, "LC-ωPBE-D3(BJ)": 52.4, "ωB97M-V in C-PCM": 50.7}]}, {"quantity": "the path's highest free energy above the separate reactants at 25 °C, in kJ/mol", "methods_and_checks": ["Each cluster is a free molecule, whose name gives the bond that breaks after a dash, or as atoms 1 and 2 of its SMILES, and one step's rate isn't a film's etch rate. The functionals' values are def2-TZVPD single points by PySCF 2.15.1, in SMD water unless another continuum is named, on B3LYP-D4's structures, which a learned potential proposed, and with B3LYP-D4's vibrations. Any CCSD(T) is Psi4 1.11's DLPNO, with MP2's correction to the basis limit and ωB97M-V's solvation. The separate reactants are the cluster alone, and the etchant with its waters, each at 1 mol/L but for water, which is pure. Every method's barrier is along the path whose top is the lowest found by ωB97M-V, though it may start from a minimum beside that path, and every method's highest free energy is on that same path, which needn't be the lowest by the other methods. These calculations missed their check against measurements. ωB97M-V's barriers are 13 kJ/mol (17%) off on average for molecules in water, and order 49 of 53 clearly different pairs rightly, but its differences are about as far off as the measured ones are large. Against films' etch rates it's 27 kJ/mol (30%) off for Si, Ge and their compounds, and 44 (54%) too low for metals' oxides. It orders only 24 of 35 clear pairs of films rightly, and wrongly makes nitride faster than silica in dilute HF, and Ge slower than Si in H₂O₂.", "The etchant's parts start together, and the cost of bringing them together from a dilute bath is left out."], "members": [{"member": "SiF₃–NHSiH₃", "ωB97M-V": 40.6, "PBE0-D3(BJ)": 43.8, "r²SCAN-D4": 40.0, "LC-ωPBE-D3(BJ)": 43.9, "ωB97M-V in C-PCM": 41.2}, {"member": "SiF₃–N(SiH₃)₂", "ωB97M-V": 51.4, "PBE0-D3(BJ)": 53.7, "r²SCAN-D4": 51.0, "LC-ωPBE-D3(BJ)": 52.4, "ωB97M-V in C-PCM": 50.7}], "agreement": {"margin": 4.0, "all methods": {"on_each_member's_sign": {"agree": 2, "disagree": 0}, "on_each_pair's_order": {"agree": 1, "disagree": 0}}, "PBE0-D3(BJ) against ωB97M-V": {"on_each_member's_sign": {"agree": 2, "disagree": 0}, "on_each_pair's_order": {"agree": 1, "disagree": 0}, "mean_difference": 2.75, "mean_absolute_difference_as_percent_of_the_mean_size": 6.0, "mean_absolute_difference_in_changes_between_members_as_percent_of_their_mean_size": 8.3}, "r²SCAN-D4 against ωB97M-V": {"on_each_member's_sign": {"agree": 2, "disagree": 0}, "on_each_pair's_order": {"agree": 1, "disagree": 0}, "mean_difference": -0.5, "mean_absolute_difference_as_percent_of_the_mean_size": 1.1, "mean_absolute_difference_in_changes_between_members_as_percent_of_their_mean_size": 1.9}, "LC-ωPBE-D3(BJ) against ωB97M-V": {"on_each_member's_sign": {"agree": 2, "disagree": 0}, "on_each_pair's_order": {"agree": 1, "disagree": 0}, "mean_difference": 2.15, "mean_absolute_difference_as_percent_of_the_mean_size": 4.7, "mean_absolute_difference_in_changes_between_members_as_percent_of_their_mean_size": 21.3}, "ωB97M-V in C-PCM against ωB97M-V": {"on_each_member's_sign": {"agree": 2, "disagree": 0}, "on_each_pair's_order": {"agree": 1, "disagree": 0}, "mean_difference": -0.05, "mean_absolute_difference_as_percent_of_the_mean_size": 1.4, "mean_absolute_difference_in_changes_between_members_as_percent_of_their_mean_size": 12.0}}}, {"quantity": "the free energy of the whole reaction with the neutral reagent, between separate molecules with no explicit water at 25 °C, in kJ/mol", "methods_and_checks": ["Each cluster is a free molecule, whose name gives the bond that breaks after a dash, or as atoms 1 and 2 of its SMILES, and one step's rate isn't a film's etch rate. The functionals' values are def2-TZVPD single points by PySCF 2.15.1, in SMD water unless another continuum is named, on B3LYP-D4's structures, which a learned potential proposed, and with B3LYP-D4's vibrations. Any CCSD(T) is Psi4 1.11's DLPNO, with MP2's correction to the basis limit and ωB97M-V's solvation. The separate reactants are the cluster alone, and the etchant with its waters, each at 1 mol/L but for water, which is pure.", "Against eight measured equilibria, ωB97M-V's net reactions are 28 kJ/mol (109%) too favourable for the four in which HF replaces a borate's OH, and 6 (47%) off on average for the rest."], "members": [{"member": "SiF₃–NHSiH₃", "ωB97M-V": 19.2, "PBE0-D3(BJ)": 21.3, "r²SCAN-D4": 14.8, "LC-ωPBE-D3(BJ)": 22.8, "CCSD(T)": 17.5, "ωB97M-V in C-PCM": 12.2}, {"member": "SiF₃–N(SiH₃)₂", "ωB97M-V": 11.4, "PBE0-D3(BJ)": 13.3, "r²SCAN-D4": 6.9, "LC-ωPBE-D3(BJ)": 15.6, "CCSD(T)": 9.1, "ωB97M-V in C-PCM": 6.0}], "agreement": {"margin": 4.0, "all methods": {"on_each_member's_sign": {"agree": 2, "disagree": 0}, "on_each_pair's_order": {"agree": 1, "disagree": 0}}, "PBE0-D3(BJ) against ωB97M-V": {"on_each_member's_sign": {"agree": 2, "disagree": 0}, "on_each_pair's_order": {"agree": 1, "disagree": 0}, "mean_difference": 2.0, "mean_absolute_difference_as_percent_of_the_mean_size": 13.1, "mean_absolute_difference_in_changes_between_members_as_percent_of_their_mean_size": 2.6}, "r²SCAN-D4 against ωB97M-V": {"on_each_member's_sign": {"agree": 2, "disagree": 0}, "on_each_pair's_order": {"agree": 1, "disagree": 0}, "mean_difference": -4.45, "mean_absolute_difference_as_percent_of_the_mean_size": 29.1, "mean_absolute_difference_in_changes_between_members_as_percent_of_their_mean_size": 1.3}, "LC-ωPBE-D3(BJ) against ωB97M-V": {"on_each_member's_sign": {"agree": 2, "disagree": 0}, "on_each_pair's_order": {"agree": 1, "disagree": 0}, "mean_difference": 3.9, "mean_absolute_difference_as_percent_of_the_mean_size": 25.5, "mean_absolute_difference_in_changes_between_members_as_percent_of_their_mean_size": 7.7}, "CCSD(T) against ωB97M-V": {"on_each_member's_sign": {"agree": 2, "disagree": 0}, "on_each_pair's_order": {"agree": 1, "disagree": 0}, "mean_difference": -2.0, "mean_absolute_difference_as_percent_of_the_mean_size": 13.1, "mean_absolute_difference_in_changes_between_members_as_percent_of_their_mean_size": 7.7}, "ωB97M-V in C-PCM against ωB97M-V": {"on_each_member's_sign": {"agree": 2, "disagree": 0}, "on_each_pair's_order": {"agree": 1, "disagree": 0}, "mean_difference": -6.2, "mean_absolute_difference_as_percent_of_the_mean_size": 40.5, "mean_absolute_difference_in_changes_between_members_as_percent_of_their_mean_size": 20.5}}}]}